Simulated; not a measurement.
{"formula": "NiSiO3", "space_group": "C2/c", "property": "phonon spectrum", "method": {"name": "harmonic phonons by finite displacements in r²SCAN+U", "program": "The DFT code for the forces and phonopy 4.13 for the interpolation, with our own scripts for the force constants and sums", "known_error": "In our tests of r²SCAN on magnetic insulators, mostly with a U, the highest optical frequency at Γ, without any longitudinal shift, was typically 1% from the measured one and at worst 35% (17 crystals), and the entropy, which lacks the spins' part, up to 22% too low (4)."}, "notes": ["The force constants are from frozen waves at 6 distinct wavevectors, on a superlattice that is at least 10 Å across.", "The LO–TO splitting is from Born charges and ε∞ found by perturbation theory with PBEsol+U, on the crystal as relaxed in PBEsol+U, with a U of 6.2 eV on Ni, so the longitudinal modes and the highest frequency are less sure than the rest.", "The optical frequencies at Γ are without the shift of the longitudinal modes.", "The sums over the modes are given whether or not the crystal survives to each temperature, and leave out anharmonicity, thermal expansion and the spins' part.", "An instability between the calculated wavevectors could be missed, as could a weak one to a uniform strain.", "The Debye temperature is that of a Debye spectrum with the same mean frequency, and can lie far from the usual one, which rests on the sound waves.", "The dispersion's lines are in the reciprocal axes of the conventional cell, and run from Γ up to the wave that doubles the primitive cell. A point with * is interpolated, which is least sure for the lowest branches, and can make a real mode imaginary. At ζ = 0 the longitudinal modes have their shift for that direction.", "Wavevectors q are in the reciprocal axes of the conventional cell.", "The remaining notes are on the crystal's structure and ground state.", "In our tests on oxides of divalent Mn or Ni, the gap in r²SCAN with a U was mostly too narrow, by up to 1.8 eV.", "r²SCAN+U can choose the wrong magnetic order, or give one to a crystal that really has none."], "values": {"has_imaginary_modes": false, "highest_frequency_cm-1": 1127, "optical_frequencies_at_gamma_cm-1": [93, 128, 135, 145, 158, 160, 176, 182, 189, 192, 212, 231, 243, 252, 261, 272, 276, 279, 288, 319, 320, 321, 337, 350, 352, 354, 391, 407, 413, 421, 442, 447, 454, 473, 486, 497, 514, 515, 538, 541, 551, 619, 658, 736, 755, 870, 872, 914, 963, 977, 979, 1010, 1022, 1028, 1037, 1042, 1048], "highest_longitudinal_frequency_at_gamma_cm-1": 1127, "frequencies_at_zone_boundary_cm-1": {"q = (1, 0, 0)": [60, 80, 108, 120, 126, 145, 154, 155, 162, 169, 171, 190, 192, 218, 232, 233, 239, 261, 279, 280, 283, 293, 295, 318, 327, 336, 356, 361, 370, 378, 407, 414, 431, 455, 455, 456, 476, 487, 506, 514, 525, 532, 537, 544, 628, 658, 724, 769, 885, 893, 917, 972, 975, 989, 996, 1012, 1022, 1041, 1071, 1123], "q = (1/2, 1/2, 0)": [66, 96, 99, 111, 115, 117, 140, 157, 172, 178, 178, 187, 203, 211, 217, 240, 245, 247, 271, 278, 282, 303, 308, 311, 334, 339, 349, 359, 380, 386, 394, 414, 434, 441, 449, 466, 481, 484, 508, 513, 528, 536, 540, 542, 629, 657, 730, 763, 878, 880, 944, 961, 978, 979, 1002, 1019, 1038, 1039, 1052, 1122], "q = (1/2, 1/2, 1/2)": [77, 102, 113, 141, 144, 150, 160, 176, 177, 186, 196, 201, 210, 230, 239, 240, 261, 261, 282, 284, 297, 300, 305, 308, 318, 325, 335, 336, 368, 391, 400, 405, 430, 436, 444, 458, 459, 490, 491, 503, 539, 552, 559, 563, 659, 666, 695, 699, 891, 894, 920, 925, 988, 1005, 1021, 1028, 1049, 1054, 1057, 1081], "q = (1, 0, 1/2)": [88, 88, 132, 132, 155, 155, 164, 164, 188, 188, 195, 195, 217, 217, 250, 250, 268, 268, 281, 281, 289, 289, 306, 306, 308, 308, 344, 344, 379, 379, 407, 407, 442, 442, 452, 452, 471, 471, 494, 494, 552, 552, 553, 553, 652, 652, 700, 700, 898, 898, 918, 918, 999, 999, 1033, 1033, 1055, 1055, 1062, 1062], "q = (0, 0, 1/2)": [111, 111, 124, 124, 132, 132, 157, 157, 178, 178, 203, 203, 217, 217, 236, 236, 264, 264, 291, 291, 301, 301, 308, 308, 321, 321, 332, 332, 368, 368, 404, 404, 439, 439, 442, 442, 468, 468, 508, 508, 544, 544, 570, 570, 667, 667, 695, 695, 896, 896, 918, 918, 1000, 1000, 1011, 1011, 1052, 1052, 1074, 1074]}, "dispersion_cm-1": {"(ζ, 0, 0)": {"ζ = 0": [0, 0, 0, 93, 130, 135, 145, 158, 160, 176, 183, 189, 192, 212, 231, 243, 252, 265, 272, 279, 288, 301, 319, 320, 337, 337, 350, 352, 368, 391, 407, 413, 421, 442, 447, 454, 476, 486, 497, 514, 515, 538, 541, 551, 638, 658, 736, 755, 870, 872, 962, 963, 979, 994, 1010, 1022, 1037, 1042, 1048, 1093], "ζ = 1/2*": [57, 60, 100, 118, 118, 130, 144, 148, 162, 175, 182, 189, 193, 223, 226, 235, 246, 255, 260, 271, 294, 299, 310, 313, 338, 341, 351, 361, 383, 385, 402, 415, 420, 446, 452, 459, 476, 480, 501, 517, 523, 531, 542, 545, 637, 656, 728, 764, 878, 880, 939, 971, 974, 995, 999, 1021, 1023, 1040, 1066, 1110], "ζ = 1": [60, 80, 108, 120, 126, 145, 154, 155, 162, 169, 171, 190, 192, 218, 232, 233, 239, 261, 279, 280, 283, 293, 295, 318, 327, 336, 356, 361, 370, 378, 407, 414, 431, 455, 455, 456, 476, 487, 506, 514, 525, 532, 537, 544, 628, 658, 724, 769, 885, 893, 917, 972, 975, 989, 996, 1012, 1022, 1041, 1071, 1123]}, "(0, ζ, 0)": {"ζ = 0": [0, 0, 0, 93, 128, 135, 145, 158, 160, 182, 189, 192, 197, 213, 231, 243, 252, 261, 272, 276, 279, 303, 319, 320, 321, 338, 350, 352, 354, 394, 411, 413, 421, 442, 447, 456, 473, 497, 514, 515, 535, 541, 541, 551, 619, 658, 736, 758, 870, 892, 914, 963, 977, 979, 1010, 1022, 1028, 1037, 1048, 1127], "ζ = 1/2*": [68, 76, 97, 114, 116, 122, 150, 155, 156, 167, 177, 197, 199, 214, 217, 238, 247, 269, 273, 279, 292, 298, 303, 310, 334, 342, 345, 357, 359, 390, 400, 416, 429, 437, 451, 470, 481, 485, 509, 519, 525, 535, 539, 545, 623, 659, 730, 763, 877, 893, 914, 973, 975, 979, 1003, 1020, 1024, 1046, 1052, 1126], "ζ = 1": [60, 80, 108, 120, 126, 145, 154, 155, 162, 169, 171, 190, 192, 218, 232, 233, 239, 261, 279, 280, 283, 293, 295, 318, 327, 336, 356, 361, 370, 378, 407, 414, 431, 455, 455, 456, 476, 487, 506, 514, 525, 532, 537, 544, 628, 658, 724, 769, 885, 893, 917, 972, 975, 989, 996, 1012, 1022, 1041, 1071, 1123]}, "(0, 0, ζ)": {"ζ = 0": [0, 0, 0, 93, 128, 135, 145, 158, 160, 176, 182, 189, 192, 212, 231, 243, 252, 261, 272, 279, 281, 288, 319, 320, 324, 337, 350, 352, 354, 391, 407, 413, 421, 443, 447, 454, 486, 497, 509, 515, 538, 541, 551, 564, 641, 658, 736, 755, 870, 872, 922, 963, 979, 1002, 1010, 1022, 1037, 1042, 1048, 1089], "ζ = 1/4*": [67, 67, 113, 121, 142, 146, 151, 172, 173, 174, 192, 193, 196, 213, 219, 244, 244, 251, 264, 266, 300, 306, 308, 310, 331, 338, 346, 353, 376, 376, 388, 418, 423, 437, 447, 455, 475, 485, 508, 520, 533, 544, 547, 578, 637, 667, 711, 738, 879, 890, 913, 949, 988, 1001, 1008, 1024, 1036, 1051, 1058, 1086], "ζ = 1/2": [111, 111, 124, 124, 132, 132, 157, 157, 178, 178, 203, 203, 217, 217, 236, 236, 264, 264, 291, 291, 301, 301, 308, 308, 321, 321, 332, 332, 368, 368, 404, 404, 439, 439, 442, 442, 468, 468, 508, 508, 544, 544, 570, 570, 667, 667, 695, 695, 896, 896, 918, 918, 1000, 1000, 1011, 1011, 1052, 1052, 1074, 1074]}}, "density_of_states": {"bin_width_cm-1": 100, "percent_of_modes": [3, 16, 17, 15, 13, 9, 4, 3, 3, 6, 10, 1]}, "mean_frequency_cm-1": 473, "mean_frequency_by_element_cm-1": {"Ni": 218, "Si": 591, "O": 519}, "debye_temperature_of_the_mean_frequency_K": 907, "widest_gap_cm-1": 101, "branch_groups": [{"branches": 44, "range_cm-1": [0, 586], "kinetic_energy_percent": {"O": 58, "Ni": 27, "Si": 14}}, {"branches": 4, "range_cm-1": [616, 769], "kinetic_energy_percent": {"Si": 54, "O": 45}}, {"branches": 12, "range_cm-1": [870, 1127], "kinetic_energy_percent": {"O": 71, "Si": 29}}], "zero_point_energy_meV_per_atom": 88.0, "vibrational_free_energy_meV_per_atom": {"50 K": 88, "100 K": 87, "200 K": 80, "298 K": 68, "600 K": -3, "1000 K": -150}, "vibrational_entropy_J_per_K_mol_atoms": {"50 K": 0.7, "100 K": 3.2, "200 K": 9.5, "298 K": 15.4, "600 K": 29.0, "1000 K": 40.7}, "isochoric_heat_capacity_J_per_K_mol_atoms": {"50 K": 1.8, "100 K": 6.0, "200 K": 12.6, "298 K": 16.6, "600 K": 21.8, "1000 K": 23.7}, "isochoric_specific_heat_at_298_K_J_per_g_K": 0.616, "mean_on_site_force_constant_N_per_m": {"Ni": 201, "Si": 735, "O": 337}, "rms_displacement_along_one_axis_at_298_K_Å": {"Ni": 0.072, "Si": 0.064, "O": 0.084}, "rms_displacement_along_one_axis_at_0_K_Å": {"Ni": 0.04, "Si": 0.04, "O": 0.055}, "rms_displacement_by_axis_at_298_K_Å": {"Ni": {"a": 0.075, "b": 0.074, "c": 0.066}, "Si": {"a": 0.062, "b": 0.069, "c": 0.062}, "O": {"a": 0.082, "b": 0.092, "c": 0.08}}}, "structure": {"cell": {"a": 10.001, "b": 8.779, "c": 5.296, "beta": 112.58}, "sites": [["Ni", "4e", 0, 0.0949, 0.25], ["Ni", "4e", 0, 0.7449, 0.25], ["Si", "8f", 0.2063, 0.4099, 0.2017], ["O", "8f", 0.1177, 0.0913, 0.6648], ["O", "8f", 0.123, 0.2506, 0.1537], ["O", "8f", 0.1512, 0.475, 0.8856]], "relaxed_in": "r²SCAN+U (U = 2.4 eV on Ni)", "starting_structure": "a calculated one from the Open Quantum Materials Database"}, "ground_state": {"method": "r²SCAN+U", "program": "dft", "energy_above_hull_meV_per_atom": 22, "magnetic_order": "antiferromagnetic"}, "notes_on_the_results": {"notes": ["The zone's boundary is listed only where a wave doubles the cell. The softest mode there has 52% of its kinetic energy on O, 28% on Ni and 19% on Si. O moves furthest.", "The forces are those of its calculated antiferromagnetic order at 0 K."]}, "run_times": {"this_property": ["r²SCAN+U single point, 139 runs (spin-polarised): from 21 s (40 atoms, 32 k-points) to 64 s (80 atoms, 16 k-points) on 16 vCPUs (AMD EPYC), summing to 1.7 h.", "PBEsol+U single point (40 atoms, 24 k-points, spin-polarised): 25 s on 4 vCPUs (AMD EPYC).", "PBEsol+U single point (40 atoms, 96 k-points, spin-polarised): 27 s on 16 vCPUs (AMD EPYC).", "PBEsol+U relaxation (40 atoms, 24 k-points, spin-polarised, 8 steps): 28 s on 16 vCPUs (AMD EPYC).", "PBEsol+U single point with band energies, 2 runs (40 atoms, 96 k-points, spin-polarised): 23 s (bands at 10 k-points) and 41 s (bands at 47 k-points) on 16 vCPUs (AMD EPYC).", "PBEsol+U DFPT permittivity and Born charges with their ground state (40 atoms, 24 k-points, 96-point k-mesh for the field's response in a reduced basis, spin-polarised): 10 min on 16 vCPUs (AMD EPYC).", "phonopy, phonon spectrum and thermal properties from given force constants (20 atoms): 8 s on 4 vCPUs (AMD EPYC).", "phonopy, phonon density of states from given force constants (20 atoms): 4 s on 4 vCPUs (AMD EPYC).", "phonopy, phonon dispersion from given force constants (20 atoms): 2 s on 4 vCPUs (AMD EPYC).", "Together these used 30 vCPU-hours."]}}